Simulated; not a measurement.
{"fragment": "RuCl", "formula": "RuCl", "covered_by": "Si*, 14 in the cell, or 14.4 a nm²", "face": "CsCl-type RuSi(110)", "about": "Part of a network of reactions for the thermal atomic layer deposition of RuSi on itself. The slab was cut from the crystal at rev-vdW-DF2's lattice (a = 2.931 Å), and is 6.3 Å thick, with its lowest 50% of atoms held and Ru and Si outermost. In rev-vdW-DF2 it had the lowest surface energy of 8 endings of 5 low-index faces that aren't polar, each in its smallest cell, at chemical potentials midway between those of the film's equilibria with its two neighbouring solids. In rev-vdW-DF2's tests of this slab with Cl, CO and an adatom, a finer k-mesh than the energies' moved an energy of adsorption by up to 0.03 eV (1.5%), a wider cell (where the site was the same) by 0.02 eV (1.1%), and more held layers by 0.04 eV (2.2%), where the percentages are of those energies' mean size. The film is taken to be this form of the crystal, though it may grow in another, or be amorphous.", "method": "Plane-wave PAW DFT in our DFT code. rev-vdW-DF2 made the structures and vibrations, from starts that learned potentials proposed, and r²SCAN+rVV10, optB88-vdW and RPBE are single points on those structures. optB88-vdW is close kin to rev-vdW-DF2, so their agreement shows little. RPBE has no dispersion, so it binds large fragments too weakly, to the slab and to each other. A star marks what is adsorbed. Energies are electronic, with no zero-point energy unless they say so. PET-MAD ran with D3 dispersion. The slab is Ru32Si32, with its lowest 32 atoms held, in a cell of 0.97 nm² by 25 Å, with a dipole correction. Its k-mesh is 2×2 shifted for structures and 3×3 for energies, which are extrapolated from a Gaussian smearing of 0.2 eV. Each energy had a search for lower electronic states. rev-vdW-DF2's also tested for a magnet, and the other methods have spin only where it found one. In a bond or a structure the slab's atoms are marked (s) and the layer's (l), and z is from the slab's highest atom under the layer alone. Atoms count as bonded within 1.22 times the sum of their covalent radii plus 0.1 Å, and hollows of different stacking aren't told apart. Wavenumbers are with the slab held still, so by the reduced mass the stretch of a bond to one of its atoms is too low, by up to about half where that atom is much the lighter. The layer is held still too, so the stretch of a heavy atom's bond to one of its light atoms can be several times too low. The layer serves as the surface. Its atoms stay near their places in the lowest arrangement found in which all touch the slab, and none of the slab's moves by over about 1.8 Å. Each energy is taken against that layer alone. Whatever the equation names is added to the whole layer. Whether such a layer would form, or last at a process's temperature, isn't tested here.", "the_layer_alone_in_rev-vdW-DF2": {"copies_by_their_bonds": {"Si to 1 Ru and 1 Si": 10, "Si to 2 Ru and 1 Si": 4}, "contacts_of_bonding_length_between_copies": {"Si–Si": 22}}, "known_errors": ["Against 9 binding energies of H, O and small molecules on Ru, Rh and Ir, derived from measurements, the mean absolute error was 0.33 eV (29% of the mean size) in rev-vdW-DF2, 0.49 (43%) in r²SCAN+rVV10, 0.33 (29%) in optB88-vdW and 0.29 (25%) in RPBE. In rev-vdW-DF2, all of them were too strong. RPBE's error is mostly that of NH₃ and two alkanes, which it binds too weakly or not at all. In rev-vdW-DF2, 7 differences between them of over 0.2 eV (0.61 on average) were 25% off, and 100% had the right sign. So rev-vdW-DF2 missed our pass mark (0.2 eV and 25%, with differences under 50% off and 85% right in sign). Trends between faces are barely tested. No measured case had a halogen, a precursor or a large ligand, or was on Mo or a compound.", "In all 26 whole reactions that were checked against tabulated enthalpies (of metal halides, carbonyls and RuO₄), all four methods put the way from the gaseous precursor to the film too far uphill, by a mean 1.6 to 1.9 eV a molecule (47% to 57% of the mean size). Their spread doesn't show this error, and how it's shared among the steps is unknown.", "That check is of clean faces. Among spectators only two values were checked, water's binding among O on Ru and CO's barrier to burning among O on Rh (with 0.44 of a layer, against the measured 0.5), and the mean absolute error was 0.18 eV (20% of the mean size) in rev-vdW-DF2, 0.33 (37%) in r²SCAN+rVV10, 0.18 (21%) in optB88-vdW and 0.27 (30%) in RPBE. These are too few for a pass.", "A lower arrangement may exist. A fragment that is no step's reactant has seldom had such a start.", "Of 161 random states and tops on covered faces, a search twice as long from another seed found one lower by over 0.1 eV for 29 (18%), by 1.12 eV at most, and only a higher one for 25. It found one for 1 of the 2 that had none.", "In 14 random cases with no spin in the narrower cells, VASP's r²SCAN+rVV10 gave the saddles' heights over their two ends within 0.008 eV of this program's on average (1.0% of their mean size), and 0.04 eV at worst."], "search": "The learned potential PET-MAD relaxed 40 starts, and then 16 changes to the lowest. Another learned potential relaxed the lowest again, with more starts. DFT relaxed 5 of the proposed structures.", "reaction": "Ru(solid) + HCl(g) → RuCl* + 0.5 H2(g)", "its_energy_eV": {"covered": {"rev-vdW-DF2": -1.35, "r²SCAN+rVV10": -1.56, "optB88-vdW": -1.37, "RPBE": -1.07, "range": "0.49 eV, 37% of their mean size (0.21 eV without RPBE)", "signs": "agree"}, "clean": {"rev-vdW-DF2": 0.28, "r²SCAN+rVV10": 0.16, "optB88-vdW": 0.15, "RPBE": 0.36}}, "rise_from_the_clean_face_eV": {"rev-vdW-DF2": -1.63, "r²SCAN+rVV10": -1.72, "optB88-vdW": -1.52, "RPBE": -1.44, "range": "0.28 eV, 18% of their mean size (0.20 eV without RPBE)", "signs": "agree"}, "in_rev-vdW-DF2": {"bonded": "Ru to 2 Ru and 6 Si; Cl to 1 Si", "bonded_on_the_clean_face": "Ru to 2 Ru and 2 Si", "bonds_to_the_slab_Å": {"Ru1–Si(l)": [2.31, 2.38, 2.44, 2.46, 2.49], "Ru1–Si(s)": [2.49], "Ru1–Ru(s)": [2.9, 3.04], "Cl2–Si(l)": [2.3]}, "own_bonds_Å": {"Ru1–Cl2": 2.58}, "bader_charge_e": -1.19, "bader_charges_e": {"Ru1": -0.59, "Cl2": -0.61}, "work_function_eV": {"the_layer_alone": 4.31, "with_it": 4.6}, "structure_Å": "Ru1 0.00 0.00 2.32; Cl2 0.70 1.18 4.50; Si(s) -0.66 0.57 -0.02; Ru(s) 0.28 -1.74 0.01; Ru(s) 1.86 0.68 0.01; Si(l) -2.36 -0.79 2.41; Si(l) 2.06 -0.94 1.87; Si(l) 1.46 1.94 2.47; Si(l) 0.10 -2.46 2.41; Si(l) -1.79 1.52 1.94"}, "doubts": ["Some of these results are doubtful; see the notes after them."], "notes_on_the_results": {"doubts": ["In rev-vdW-DF2 1 of 5 starts of RuCl* didn't stay as they were. The lowest of those became Ru* + Cl*, 0.24 eV below the given state, which may be short-lived."]}, "run_times": ["a search for a fragment's layers with the learned potential PET-MAD (84 atoms): 1,604 s on 16 vCPUs (AMD EPYC).", "anneals by molecular dynamics, and relaxations with a learned potential, and not DFT (78 atoms): 102 s on one shared H100.", "relaxations with a learned potential, and not DFT, 2 runs (78 to 80 atoms): 2 to 3 s each on one shared H100.", "rev-vdW-DF2 relaxation of a slab in our DFT code, 10 runs (78 to 80 atoms): 50 to 215 s each on 16 vCPUs (AMD EPYC, Intel Xeon).", "rev-vdW-DF2 single point on a slab in our DFT code, with a search for lower electronic states, 4 runs (78 to 80 atoms): 32 to 695 s each on 16 vCPUs (AMD EPYC, Intel Xeon).", "a search for a fragment's poses with the learned potential PET-MAD (80 atoms): 312 s on 16 vCPUs (Intel Xeon).", "r²SCAN+rVV10 single point on a slab in our DFT code, with a search for lower electronic states, 2 runs (78 to 80 atoms): 86 to 114 s each on 16 vCPUs (AMD EPYC).", "optB88-vdW single point on a slab in our DFT code, with a search for lower electronic states, 2 runs (78 to 80 atoms): 37 to 62 s each on 16 vCPUs (AMD EPYC, Intel Xeon).", "RPBE single point on a slab in our DFT code, with a search for lower electronic states, 2 runs (78 to 80 atoms): 26 to 127 s each on 16 vCPUs (AMD EPYC, Intel Xeon).", "rev-vdW-DF2 force constants of an adsorbate by finite differences in our DFT code (80 atoms): 331 s on 16 vCPUs (Intel Xeon)."]}